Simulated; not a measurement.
{"material": "amorphous Nb₂O₅ on SiGe₃", "family": "amorphous insulators on silicon, germanium and other cubic channels", "design": {"channel": "SiGe3", "host": "Nb", "guest": null, "share": 0.2, "nitrogen": 0}, "what": "one periodic stack of amorphous Nb₂O₅ and SiGe₃(001), with two interfaces", "formula": "Nb34Ge64O101Si24", "method": "A stack is periodic, with two abrupt interfaces on SiGe₃(001), and has no native oxide, interlayer, hydrogen or fixed charge. The insulator has just enough extra anions to take the electrons of the faces' cut bonds. The channel is an unstrained, ordered cell of eight atoms, and not a random alloy. The insulator was melted and quenched between the faces by the learned potential PET-MAD, with every mass set to 25 u, under restraints that keep the channel whole, its back bonds free of anions, the anions apart and the film unpolarised. Then r²SCAN relaxed it for up to about eight steps at one k-point, with the channel's inner planes held, and lined up the two sides by the potentials at their atoms. The insulator's edges are medians over 6 cells of the glass alone, which PET-MAD quenched and r²SCAN relaxed. They are from PBE0 with 1/ε∞ of exact exchange, in one snapshot of PET-MAD's zero-point and 300 K vibrations. The channel's edges are HSE06's at r²SCAN's lattice, with the valence edge raised as spin–orbit coupling raises r²SCAN's. The code is our DFT code, but for the channel's lattice and spin–orbit shift and the glass's ε∞, which are VASP's.", "check_against_measurements": {"summary": "This method failed its check, against internal photoemission from one group on 12 channels and photoemission from seven groups on silicon. Between channels, a change in the insulator's conduction edge over the channel's valence edge was 0.68 eV off (root mean square), where 0.5 was allowed and predicting no change gives 0.70. A change of insulator was 0.69 eV off for electrons, against 0.64, and 0.87 for holes, against 0.92. Without silica, both were about twice as far off as predicting no change. Against internal photoemission, the conduction edges of insulators other than silica lay 0.5 eV too low on silicon, on average, and 0.5 eV too high on germanium. Barriers for holes were 0.7 eV too high on average, and Al₂O₃'s and HfO₂'s on silicon 0.9 to 2.3 eV too high. Nine of the alloy channels weren't compared, SiGe among them. The channel's gap, which the barrier for electrons subtracts, is unchecked, as are the density, the permittivity and the bonds.", "properties": {}}, "caveats": ["The potential feels no long-range field, and it sets where the ions near the interface end up, and so the interface's dipole. Melting eight pairs again in r²SCAN moved their mean barriers by up to 0.7 eV, and the standard errors leave that out.", "A stack has a gap if r²SCAN gives it over 0.3 eV at its one k-point. The others are averaged in, and the mean is unsound if they are the majority.", "By our own rule, a cell is partly crystallised if its cations' strongest Bragg peak is over half a perfect crystal's. Glassy ones have 0.15 to 0.4 of it, and some lie between.", "The hybrid's gaps of these glasses can miss those of real films by about 2 eV either way. Silica's is 9.9 eV against a measured 8.9 (Afanas'ev and Stesmans, 2000)."], "this_stack": {"electron_barrier_ev": 1.178, "hole_barrier_ev": 3.272, "r2scan_gap_at_one_k_point_ev": 1.269}, "mean_of_all_stacks": {"electron_barrier_ev": null, "hole_barrier_ev": null, "percent_with_a_gap": 30.0}, "partly_crystallised": false, "strongest_bragg_peak_of_the_cations": 0.275, "mean_atom_of_the_channel_faces": {"bonds_to_insulator_anions": 2.062, "bonds_to_insulator_cations": 0.0, "bonds_along_the_face": 0.0, "share_with_under_four_bonds": 0.0}, "largest_force_left_ev_angstrom": 0.068, "quench_ps": 14.4, "structure_from_learned_potential": {"lattice_angstrom": [[11.229, 0.0, 0.0], [0.0, 11.229, 0.0], [0.0, 0.0, 36.571]], "sites_fractional": [["Ge", 0.0145, 0.0312, 0.3817], ["Ge", 0.2366, 0.2308, 0.3805], ["Ge", 0.9962, 0.4816, 0.3874], ["Ge", 0.2675, 0.7761, 0.3769], ["Ge", 0.4909, 0.9671, 0.3832], ["Ge", 0.7678, 0.2839, 0.3828], ["Ge", 0.5115, 0.5197, 0.3786], ["Ge", 0.7185, 0.7284, 0.3805], ["Ge", 0.3823, 0.1174, 0.346], ["Ge", 0.3718, 0.6278, 0.3411], ["Ge", 0.8664, 0.1307, 0.3448], ["Ge", 0.8788, 0.6222, 0.3485], ["Si", 0.1292, 0.3786, 0.3451], ["Si", 0.1238, 0.8877, 0.3436], ["Si", 0.6291, 0.3836, 0.3431], ["Si", 0.6238, 0.8706, 0.341], ["Si", 0.2517, 0.0028, 0.3068], ["Si", 0.2479, 0.4988, 0.3068], ["Si", 0.7486, 0.9999, 0.3074], ["Si", 0.7544, 0.5037, 0.3073], ["Ge", 0.0009, 0.2534, 0.3076], ["Ge", 0.0008, 0.7524, 0.309], ["Ge", 0.5036, 0.2514, 0.3083], ["Ge", 0.4999, 0.7502, 0.3044], ["Ge", 0.1264, 0.1236, 0.2687], ["Ge", 0.3736, 0.3764, 0.2687], ["Ge", 0.1264, 0.6236, 0.2687], ["Ge", 0.3736, 0.8764, 0.2687], ["Ge", 0.6264, 0.1236, 0.2687], ["Ge", 0.8736, 0.3764, 0.2687], ["Ge", 0.6264, 0.6236, 0.2687], ["Ge", 0.8736, 0.8764, 0.2687], ["Ge", 0.0014, 0.9986, 0.2294], ["Ge", 0.2486, 0.2514, 0.2294], ["Ge", 0.0014, 0.4986, 0.2294], ["Ge", 0.2486, 0.7514, 0.2294], ["Ge", 0.5014, 0.9986, 0.2294], ["Ge", 0.7486, 0.2514, 0.2294], ["Ge", 0.5014, 0.4986, 0.2294], ["Ge", 0.7486, 0.7514, 0.2294], ["Ge", 0.3736, 0.1236, 0.1911], ["Ge", 0.3736, 0.6236, 0.1911], ["Ge", 0.8736, 0.1236, 0.1911], ["Ge", 0.8736, 0.6236, 0.1911], ["Si", 0.1264, 0.3764, 0.191], ["Si", 0.1264, 0.8764, 0.191], ["Si", 0.6264, 0.3764, 0.191], ["Si", 0.6264, 0.8764, 0.191], ["Si", 0.2486, 0.9986, 0.1535], ["Si", 0.2486, 0.4986, 0.1535], ["Si", 0.7486, 0.9986, 0.1535], ["Si", 0.7486, 0.4986, 0.1535], ["Ge", 0.0014, 0.2514, 0.1535], ["Ge", 0.0014, 0.7514, 0.1535], ["Ge", 0.5014, 0.2514, 0.1535], ["Ge", 0.5014, 0.7514, 0.1535], ["Ge", 0.1264, 0.1236, 0.1151], ["Ge", 0.3736, 0.3764, 0.1151], ["Ge", 0.1264, 0.6236, 0.1151], ["Ge", 0.3736, 0.8764, 0.1151], ["Ge", 0.6264, 0.1236, 0.1151], ["Ge", 0.8736, 0.3764, 0.1151], ["Ge", 0.6264, 0.6236, 0.1151], ["Ge", 0.8736, 0.8764, 0.1151], ["Ge", 0.9949, 0.0056, 0.0746], ["Ge", 0.2521, 0.2452, 0.0766], ["Ge", 0.0009, 0.4983, 0.0764], ["Ge", 0.2478, 0.7535, 0.0735], ["Ge", 0.4984, 0.0019, 0.0728], ["Ge", 0.75, 0.2525, 0.0743], ["Ge", 0.4964, 0.5039, 0.075], ["Ge", 0.743, 0.7598, 0.0775], ["Ge", 0.3643, 0.1198, 0.033], ["Ge", 0.3622, 0.6179, 0.0336], ["Ge", 0.8524, 0.1115, 0.0333], ["Ge", 0.8643, 0.6268, 0.0432], ["Si", 0.1277, 0.3692, 0.0408], ["Si", 0.1227, 0.882, 0.0362], ["Si", 0.6266, 0.3854, 0.0376], ["Si", 0.6264, 0.8779, 0.0351], ["Si", 0.2092, 0.0234, 0.9946], ["Si", 0.2549, 0.4647, 0.999], ["Si", 0.7474, 0.9346, 0.9841], ["Si", 0.7315, 0.5311, 0.0023], ["Ge", 0.0099, 0.2358, 0.0024], ["Ge", 0.9762, 0.7607, 0.0041], ["Ge", 0.4755, 0.2811, 0.0018], ["Ge", 0.5194, 0.7273, 0.0001], ["O", 0.7298, 0.6313, 0.7215], ["O", 0.2759, 0.4924, 0.4741], ["O", 0.3591, 0.6776, 0.8146], ["O", 0.9901, 0.4663, 0.8136], ["Nb", 0.4732, 0.6932, 0.8511], ["Nb", 0.744, 0.7767, 0.8475], ["Nb", 0.5541, 0.8551, 0.9137], ["O", 0.5381, 0.3104, 0.6002], ["O", 0.5803, 0.8362, 0.6932], ["O", 0.3744, 0.8702, 0.3981], ["Nb", 0.9545, 0.1861, 0.6236], ["O", 0.4336, 0.4625, 0.4163], ["Nb", 0.0405, 0.3996, 0.6847], ["Nb", 0.3933, 0.2787, 0.6094], ["Nb", 0.2868, 0.2169, 0.8494], ["O", 0.0147, 0.4211, 0.7394], ["O", 0.8319, 0.2532, 0.5843], ["Nb", 0.2221, 0.8494, 0.4987], ["O", 0.0865, 0.7668, 0.8111], ["O", 0.4955, 0.5989, 0.6711], ["Nb", 0.3978, 0.1254, 0.5217], ["O", 0.5343, 0.3386, 0.4713], ["O", 0.9424, 0.007, 0.4239], ["Nb", 0.1616, 0.8013, 0.6655], ["Nb", 0.0794, 0.7209, 0.5726], ["O", 0.0964, 0.9414, 0.4792], ["O", 0.0417, 0.1799, 0.9029], ["O", 0.8879, 0.3724, 0.3986], ["O", 0.1628, 0.5018, 0.9666], ["O", 0.6621, 0.4168, 0.8382], ["O", 0.7509, 0.0735, 0.4692], ["O", 0.9517, 0.6621, 0.7581], ["O", 0.4807, 0.6729, 0.7497], ["Nb", 0.8175, 0.4628, 0.8284], ["O", 0.8049, 0.1179, 0.894], ["O", 0.5795, 0.8441, 0.4853], ["O", 0.777, 0.2986, 0.5037], ["O", 0.351, 0.3463, 0.8762], ["O", 0.5575, 0.0261, 0.9179], ["O", 0.4679, 0.5402, 0.8687], ["O", 0.9475, 0.1253, 0.5101], ["Nb", 0.2274, 0.1326, 0.6768], ["O", 0.1162, 0.1375, 0.639], ["O", 0.0626, 0.3937, 0.6244], ["Nb", 0.0983, 0.7548, 0.7565], ["Nb", 0.0062, 0.8814, 0.8371], ["O", 0.1195, 0.1329, 0.9827], ["Nb", 0.6802, 0.9101, 0.4571], ["O", 0.7548, 0.0596, 0.9606], ["O", 0.2318, 0.9692, 0.9535], ["O", 0.9411, 0.7397, 0.5545], ["O", 0.8885, 0.0499, 0.6264], ["O", 0.2964, 0.2699, 0.4237], ["Nb", 0.9114, 0.2854, 0.9062], ["O", 0.5548, 0.1323, 0.5058], ["O", 0.9316, 0.2747, 0.6678], ["O", 0.266, 0.1136, 0.8897], ["O", 0.8466, 0.8433, 0.8134], ["O", 0.0928, 0.7003, 0.4896], ["O", 0.3013, 0.7438, 0.4696], ["Nb", 0.3761, 0.3694, 0.4566], ["Nb", 0.9092, 0.2626, 0.541], ["O", 0.2343, 0.6762, 0.7511], ["O", 0.605, 0.7404, 0.8199], ["O", 0.078, 0.7819, 0.6214], ["O", 0.1212, 0.9246, 0.8769], ["O", 0.4312, 0.248, 0.8213], ["O", 0.1209, 0.9186, 0.7537], ["O", 0.184, 0.6967, 0.4093], ["O", 0.383, 0.142, 0.5709], ["O", 0.8773, 0.8811, 0.9948], ["O", 0.5755, 0.9983, 0.4221], ["O", 0.8406, 0.8769, 0.4853], ["Nb", 0.1625, 0.074, 0.7727], ["O", 0.3658, 0.1712, 0.6515], ["O", 0.293, 0.7043, 0.6635], ["Nb", 0.5747, 0.6911, 0.7069], ["O", 0.1624, 0.2815, 0.6928], ["O", 0.9771, 0.9804, 0.9316], ["O", 0.2297, 0.4595, 0.782], ["O", 0.0578, 0.5162, 0.4307], ["O", 0.0294, 0.0173, 0.8126], ["Nb", 0.9369, 0.0003, 0.4758], ["O", 0.6155, 0.6212, 0.397], ["Nb", 0.6361, 0.1816, 0.9223], ["O", 0.1578, 0.52, 0.6772], ["O", 0.8718, 0.3283, 0.8587], ["O", 0.213, 0.9542, 0.6718], ["O", 0.8975, 0.8418, 0.8801], ["O", 0.9961, 0.4024, 0.5367], ["O", 0.2756, 0.3515, 0.5745], ["O", 0.3629, 0.3811, 0.9843], ["O", 0.5743, 0.2599, 0.8832], ["Nb", 0.1167, 0.3921, 0.578], ["O", 0.6912, 0.9152, 0.8748], ["O", 0.3529, 0.4159, 0.6416], ["O", 0.1248, 0.1329, 0.3963], ["O", 0.05, 0.2214, 0.5729], ["O", 0.7917, 0.4585, 0.7763], ["O", 0.9967, 0.6764, 0.9623], ["Nb", 0.8629, 0.545, 0.7362], ["O", 0.6195, 0.7152, 0.8898], ["Nb", 0.3719, 0.5651, 0.7723], ["Nb", 0.4953, 0.3778, 0.8479], ["O", 0.2688, 0.0849, 0.8102], ["O", 0.8321, 0.4975, 0.9721], ["O", 0.5402, 0.2339, 0.9603], ["O", 0.9881, 0.3246, 0.9616], ["O", 0.1519, 0.2902, 0.8321], ["O", 0.9734, 0.4629, 0.9068], ["O", 0.6306, 0.6198, 0.9858], ["O", 0.2023, 0.8126, 0.548], ["O", 0.1323, 0.5622, 0.5709], ["O", 0.6963, 0.2525, 0.4242], ["Nb", 0.1727, 0.6174, 0.4557], ["O", 0.0613, 0.7617, 0.703], ["O", 0.8142, 0.6156, 0.8478], ["O", 0.3632, 0.4843, 0.723], ["O", 0.7471, 0.8072, 0.4204], ["O", 0.3311, 0.2514, 0.4969], ["O", 0.0727, 0.2129, 0.7685], ["Nb", 0.1351, 0.0346, 0.9138], ["O", 0.329, 0.9814, 0.5043], ["O", 0.7669, 0.2958, 0.9314], ["O", 0.467, 0.467, 0.7999], ["O", 0.7185, 0.8564, 0.9448], ["O", 0.2502, 0.0995, 0.7294], ["O", 0.423, 0.8249, 0.8806], ["Nb", 0.0938, 0.375, 0.7874], ["Nb", 0.9935, 0.5073, 0.9539], ["Nb", 0.6677, 0.2256, 0.4748], ["O", 0.4852, 0.7971, 0.9574], ["Nb", 0.333, 0.5339, 0.676], ["Nb", 0.8245, 0.9646, 0.9127], ["O", 0.9028, 0.5088, 0.6876]]}, "structure_after_r2scan": {"lattice_angstrom": [[11.229, 0.0, 0.0], [0.0, 11.229, 0.0], [0.0, 0.0, 36.571]], "sites_fractional": [["Ge", 0.0177, 0.0271, 0.38], ["Ge", 0.2336, 0.2247, 0.381], ["Ge", 0.9946, 0.4783, 0.388], ["Ge", 0.2656, 0.7725, 0.3799], ["Ge", 0.4875, 0.9638, 0.3844], ["Ge", 0.7721, 0.2821, 0.3816], ["Ge", 0.5141, 0.5171, 0.3781], ["Ge", 0.717, 0.7257, 0.3807], ["Ge", 0.3813, 0.1153, 0.3469], ["Ge", 0.3693, 0.6258, 0.3429], ["Ge", 0.868, 0.1275, 0.3446], ["Ge", 0.8795, 0.6219, 0.3497], ["Si", 0.1296, 0.3766, 0.3465], ["Si", 0.1274, 0.883, 0.3442], ["Si", 0.6306, 0.3812, 0.3431], ["Si", 0.622, 0.869, 0.3423], ["Si", 0.2522, 0.0011, 0.3067], ["Si", 0.247, 0.4975, 0.307], ["Si", 0.7468, 0.998, 0.3072], ["Si", 0.755, 0.504, 0.3073], ["Ge", 0.0014, 0.2533, 0.3075], ["Ge", 0.0007, 0.7513, 0.3088], ["Ge", 0.5028, 0.2499, 0.3081], ["Ge", 0.4978, 0.7487, 0.305], ["Ge", 0.1264, 0.1236, 0.2687], ["Ge", 0.3736, 0.3764, 0.2687], ["Ge", 0.1264, 0.6236, 0.2687], ["Ge", 0.3736, 0.8764, 0.2687], ["Ge", 0.6264, 0.1236, 0.2687], ["Ge", 0.8736, 0.3764, 0.2687], ["Ge", 0.6264, 0.6236, 0.2687], ["Ge", 0.8736, 0.8764, 0.2687], ["Ge", 0.0014, 0.9986, 0.2294], ["Ge", 0.2486, 0.2514, 0.2294], ["Ge", 0.0014, 0.4986, 0.2294], ["Ge", 0.2486, 0.7514, 0.2294], ["Ge", 0.5014, 0.9986, 0.2294], ["Ge", 0.7486, 0.2514, 0.2294], ["Ge", 0.5014, 0.4986, 0.2294], ["Ge", 0.7486, 0.7514, 0.2294], ["Ge", 0.3736, 0.1236, 0.1911], ["Ge", 0.3736, 0.6236, 0.1911], ["Ge", 0.8736, 0.1236, 0.1911], ["Ge", 0.8736, 0.6236, 0.1911], ["Si", 0.1264, 0.3764, 0.191], ["Si", 0.1264, 0.8764, 0.191], ["Si", 0.6264, 0.3764, 0.191], ["Si", 0.6264, 0.8764, 0.191], ["Si", 0.2486, 0.9986, 0.1535], ["Si", 0.2486, 0.4986, 0.1535], ["Si", 0.7486, 0.9986, 0.1535], ["Si", 0.7486, 0.4986, 0.1535], ["Ge", 0.0014, 0.2514, 0.1535], ["Ge", 0.0014, 0.7514, 0.1535], ["Ge", 0.5014, 0.2514, 0.1535], ["Ge", 0.5014, 0.7514, 0.1535], ["Ge", 0.1264, 0.1236, 0.1151], ["Ge", 0.3736, 0.3764, 0.1151], ["Ge", 0.1264, 0.6236, 0.1151], ["Ge", 0.3736, 0.8764, 0.1151], ["Ge", 0.6264, 0.1236, 0.1151], ["Ge", 0.8736, 0.3764, 0.1151], ["Ge", 0.6264, 0.6236, 0.1151], ["Ge", 0.8736, 0.8764, 0.1151], ["Ge", 0.9964, 0.0026, 0.0745], ["Ge", 0.2545, 0.2416, 0.0771], ["Ge", 0.0039, 0.4957, 0.0776], ["Ge", 0.2513, 0.7495, 0.0741], ["Ge", 0.5013, 0.9979, 0.0732], ["Ge", 0.7518, 0.2491, 0.0752], ["Ge", 0.4981, 0.5012, 0.0753], ["Ge", 0.7455, 0.7572, 0.0778], ["Ge", 0.3656, 0.1131, 0.0333], ["Ge", 0.3635, 0.6127, 0.0334], ["Ge", 0.8484, 0.1057, 0.0337], ["Ge", 0.8675, 0.6215, 0.0443], ["Si", 0.1276, 0.3652, 0.0421], ["Si", 0.1248, 0.8743, 0.0369], ["Si", 0.6286, 0.3794, 0.0386], ["Si", 0.6295, 0.8735, 0.0347], ["Si", 0.207, 0.0178, 0.9964], ["Si", 0.2576, 0.4558, 0.0008], ["Si", 0.7552, 0.9274, 0.985], ["Si", 0.7365, 0.5229, 0.0042], ["Ge", 0.007, 0.2316, 0.0056], ["Ge", 0.9802, 0.7517, 0.0049], ["Ge", 0.4791, 0.2727, 0.0039], ["Ge", 0.5249, 0.7193, 0.0017], ["O", 0.7559, 0.6209, 0.7161], ["O", 0.2746, 0.4814, 0.4734], ["O", 0.3731, 0.6416, 0.8157], ["O", 0.9907, 0.4178, 0.8102], ["Nb", 0.4879, 0.6652, 0.8512], ["Nb", 0.757, 0.7544, 0.847], ["Nb", 0.5639, 0.8337, 0.9136], ["O", 0.5516, 0.2974, 0.5961], ["O", 0.5785, 0.8219, 0.703], ["O", 0.3725, 0.8673, 0.401], ["Nb", 0.9897, 0.1519, 0.6164], ["O", 0.4382, 0.4579, 0.4165], ["Nb", 0.0561, 0.3637, 0.6805], ["Nb", 0.4097, 0.2596, 0.6069], ["Nb", 0.3008, 0.1812, 0.8443], ["O", 0.0206, 0.3833, 0.7349], ["O", 0.8562, 0.2136, 0.5813], ["Nb", 0.2297, 0.8482, 0.4977], ["O", 0.101, 0.7461, 0.8056], ["O", 0.5052, 0.587, 0.6744], ["Nb", 0.4062, 0.1178, 0.5195], ["O", 0.5393, 0.3288, 0.4705], ["O", 0.9415, 0.987, 0.4207], ["Nb", 0.1731, 0.7788, 0.6564], ["Nb", 0.0791, 0.7016, 0.5617], ["O", 0.0972, 0.9192, 0.4754], ["O", 0.049, 0.1619, 0.9033], ["O", 0.8882, 0.369, 0.4006], ["O", 0.1662, 0.4933, 0.9683], ["O", 0.671, 0.3731, 0.8289], ["O", 0.7582, 0.0657, 0.4685], ["O", 0.9825, 0.6232, 0.7521], ["O", 0.5125, 0.6259, 0.7535], ["Nb", 0.821, 0.4364, 0.8245], ["O", 0.8127, 0.0989, 0.8938], ["O", 0.5806, 0.8427, 0.4883], ["O", 0.7851, 0.2861, 0.5032], ["O", 0.354, 0.3225, 0.8693], ["O", 0.569, 0.0074, 0.9178], ["O", 0.5001, 0.51, 0.8667], ["O", 0.9643, 0.114, 0.5055], ["Nb", 0.2557, 0.1068, 0.6713], ["O", 0.1609, 0.1286, 0.63], ["O", 0.0766, 0.3753, 0.6218], ["Nb", 0.1176, 0.7296, 0.7506], ["Nb", 0.0193, 0.8554, 0.8337], ["O", 0.115, 0.1257, 0.9885], ["Nb", 0.6763, 0.906, 0.4578], ["O", 0.7611, 0.0486, 0.9597], ["O", 0.2296, 0.9681, 0.9546], ["O", 0.9305, 0.715, 0.5539], ["O", 0.9481, 0.0061, 0.6198], ["O", 0.3018, 0.2605, 0.424], ["Nb", 0.9198, 0.2722, 0.9074], ["O", 0.5631, 0.1244, 0.5041], ["O", 0.962, 0.2291, 0.6623], ["O", 0.271, 0.0894, 0.8861], ["O", 0.8584, 0.8123, 0.8114], ["O", 0.1, 0.6786, 0.498], ["O", 0.3041, 0.7285, 0.4728], ["Nb", 0.3817, 0.363, 0.4554], ["Nb", 0.9228, 0.2449, 0.5368], ["O", 0.2639, 0.668, 0.7485], ["O", 0.6151, 0.7202, 0.8204], ["O", 0.0931, 0.7519, 0.6125], ["O", 0.1268, 0.9, 0.8758], ["O", 0.4585, 0.1977, 0.8235], ["O", 0.1186, 0.896, 0.7484], ["O", 0.182, 0.6995, 0.4141], ["O", 0.3936, 0.1265, 0.5692], ["O", 0.8849, 0.8745, 0.9954], ["O", 0.5691, 0.9955, 0.4245], ["O", 0.8424, 0.8677, 0.4851], ["Nb", 0.1798, 0.0444, 0.7659], ["O", 0.3988, 0.1516, 0.6502], ["O", 0.2987, 0.6752, 0.6566], ["Nb", 0.592, 0.6718, 0.7098], ["O", 0.1814, 0.2487, 0.6899], ["O", 0.9827, 0.9602, 0.9301], ["O", 0.2232, 0.4504, 0.7785], ["O", 0.0554, 0.5147, 0.4317], ["O", 0.0403, 0.9909, 0.8104], ["Nb", 0.9394, 0.9856, 0.4722], ["O", 0.6144, 0.6189, 0.3978], ["Nb", 0.6448, 0.1617, 0.9258], ["O", 0.1719, 0.4874, 0.6782], ["O", 0.8725, 0.3159, 0.8611], ["O", 0.2292, 0.9316, 0.664], ["O", 0.9046, 0.8211, 0.8781], ["O", 0.0046, 0.3872, 0.5347], ["O", 0.2919, 0.3415, 0.5745], ["O", 0.3657, 0.3715, 0.9862], ["O", 0.5853, 0.2475, 0.887], ["Nb", 0.1312, 0.3769, 0.5751], ["O", 0.6984, 0.8939, 0.8736], ["O", 0.374, 0.395, 0.6416], ["O", 0.1199, 0.1314, 0.3986], ["O", 0.0738, 0.2056, 0.5671], ["O", 0.8022, 0.4452, 0.7714], ["O", 0.9982, 0.6649, 0.9637], ["Nb", 0.8778, 0.5177, 0.7303], ["O", 0.6349, 0.695, 0.8912], ["Nb", 0.3819, 0.5342, 0.7714], ["Nb", 0.5082, 0.3409, 0.8468], ["O", 0.2815, 0.0516, 0.805], ["O", 0.8358, 0.4839, 0.9743], ["O", 0.549, 0.2163, 0.9634], ["O", 0.9945, 0.3144, 0.9626], ["O", 0.1704, 0.2572, 0.8247], ["O", 0.9775, 0.45, 0.908], ["O", 0.6364, 0.6123, 0.9878], ["O", 0.1961, 0.826, 0.5465], ["O", 0.1391, 0.5449, 0.5666], ["O", 0.7, 0.2429, 0.4228], ["Nb", 0.1713, 0.6079, 0.4586], ["O", 0.0844, 0.7369, 0.6967], ["O", 0.815, 0.5858, 0.8457], ["O", 0.3728, 0.4605, 0.7221], ["O", 0.7406, 0.8012, 0.4219], ["O", 0.3389, 0.2473, 0.4978], ["O", 0.0894, 0.181, 0.7623], ["Nb", 0.1382, 0.0145, 0.9116], ["O", 0.3354, 0.9792, 0.5002], ["O", 0.7788, 0.2748, 0.9338], ["O", 0.4568, 0.4221, 0.7992], ["O", 0.7284, 0.8438, 0.9457], ["O", 0.2734, 0.066, 0.7245], ["O", 0.434, 0.7957, 0.8812], ["Nb", 0.1021, 0.3449, 0.7821], ["Nb", 0.9972, 0.4959, 0.9551], ["Nb", 0.6746, 0.2182, 0.4731], ["O", 0.494, 0.7832, 0.9575], ["Nb", 0.3458, 0.5124, 0.6745], ["Nb", 0.8297, 0.9452, 0.9109], ["O", 0.9103, 0.4647, 0.6828]]}, "definitions": "The barrier for holes is the channel's valence edge less the insulator's, and that for electrons is the insulator's conduction edge less the channel's. By our own rule, the glass's valence edge passes over one filled level for every 20 anions, which in oxides usually puts it 0.2 to 0.7 eV under the highest, and with nitrogen can put it further. Its conduction edge passes over up to as many empty levels that are spread over fewer than ten atoms.", "notes_on_the_results": {"why_null": "Most of this design's stacks have no gap, so charge can cross their interfaces and pin the line-up. The mean barriers are left null, as are those of each stack with no gap."}, "run_times": ["r²SCAN and HSE06 on the channel's crystal in our DFT code (8 atoms): 227 s on 16 vCPUs (AMD EPYC).", "melt, quench and vibrations of the glass with PET-MAD, 6 runs (98 atoms): 1,696 to 1,790 s each on 4 vCPUs (Intel Xeon).", "r²SCAN relaxation of the glass in our DFT code, 6 runs (98 atoms): 217 to 749 s each on 16 vCPUs (AMD EPYC, Intel Xeon).", "levels of the glass in our DFT code, once with HSE06 and twice with dielectric-dependent PBE0, 6 runs (98 atoms): 242 to 459 s each on 16 vCPUs (AMD EPYC).", "melt and quench of the insulator on the channel with PET-MAD, 10 runs (223 atoms): 656 to 1,384 s each on 16 vCPUs (AMD EPYC, Intel Xeon).", "r²SCAN relaxation of the stack in our DFT code, 10 runs (223 atoms): 254 to 726 s each on 16 vCPUs (AMD EPYC, Intel Xeon)."]}